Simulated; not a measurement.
{"step": "CH2OH* → HCHO* + H*", "face": "MnP-type RhSi(011)", "about": "Part of a network of reactions for the thermal atomic layer deposition of RhSi on itself. The slab was cut from the crystal at rev-vdW-DF2's lattice (a = 5.570, b = 3.107, c = 6.393 Å), and is 7.0 Å thick, with its lowest 50% of atoms held and Si outermost. In rev-vdW-DF2 it had the lowest surface energy of 38 endings of 9 low-index faces that aren't polar, each in its smallest cell, at chemical potentials midway between those of the film's equilibria with its two neighbouring solids. In rev-vdW-DF2's tests of this slab with Cl, CO and an adatom, a finer k-mesh than the energies' moved an energy of adsorption by up to 0.02 eV (1.2%), and more held layers by 0.05 eV (3.8%), where the percentages are of those energies' mean size. The film is taken to be this form of the crystal, though it may grow in another, or be amorphous.", "method": "Plane-wave PAW DFT in our DFT code. rev-vdW-DF2 made the structures and vibrations, from starts that learned potentials proposed, and r²SCAN+rVV10, optB88-vdW and RPBE are single points on those structures. optB88-vdW is close kin to rev-vdW-DF2, so their agreement shows little, and RPBE has no dispersion, so it binds large fragments too weakly. A star marks what is adsorbed. Each fragment is alone in its cell on a clean face, where a film that grows is crowded and rough. Energies are electronic, with no zero-point energy unless they say so. The slab is Rh48Si48, with its lowest 48 atoms held, in a cell of 1.58 nm² by 22.5 Å, with a dipole correction. Its k-mesh is 2×2 shifted for structures and 2×2 shifted for energies, which are extrapolated from a Gaussian smearing of 0.2 eV. Each energy had a search for lower electronic states. rev-vdW-DF2's also tested for a magnet, and the other methods have spin only where it found one. Wavenumbers are with the slab held still, so by the reduced mass the stretch of a bond to one of its atoms is too low, by up to about half where that atom is much the lighter. Reactants and products are each at their lowest found, and apart, from runs that aren't among those timed here. Atoms count as bonded within 1.22 times the sum of their covalent radii plus 0.1 Å, and hollows of different stacking aren't told apart.", "search": "The learned potential PET-MAD began 18 scans and 40 guesses with the bonds half made, and refined the lowest, which it also tried at 24 other places. Another learned potential climbed from 32 copies of the lowest tops. DFT tried 4 of the lowest paths, and a lower one may exist. Moves between sites and conformers are taken to be faster than the step. One calculator jumped between all these structures, which is the likely cause of any warning on its trajectory's energy.", "known_errors": ["Against 15 barriers of small molecules on Ru, Rh, Ir and NiAl, derived from measurements (three are those of functionals that match molecular beams, one of them RPBE), the mean absolute error was 0.41 eV (46% of the mean size) in rev-vdW-DF2, 0.50 (55%) in r²SCAN+rVV10, 0.35 (39%) in optB88-vdW and 0.16 (18%) in RPBE. On average rev-vdW-DF2 put the 7 from the gas 0.56 eV (77%) too low, the 5 splittings on the surface 0.29 eV (31%) too low and the 3 recombinations 0.28 eV (22%) too high. In rev-vdW-DF2, 29 differences between them of over 0.2 eV (0.87 on average) were 58% off, and 86% had the right sign. So rev-vdW-DF2 missed our pass mark (0.2 eV and 25%, with differences under 50% off and 85% right in sign). RPBE met it. Trends between faces are barely tested. No measured case had a halogen, a precursor or a large ligand, or was on Mo or a silicide.", "A random 162 steps were searched again on PET-MAD alone, about three times as hard and from another seed. In rev-vdW-DF2 its top was over 0.1 eV lower (about 14% of a typical barrier) in 24, and that much higher in 11. Only 10 of the lower ones were converged saddles that lead to the products, and those were at most 0.5 eV lower.", "As a test of the program alone, VASP made r²SCAN+rVV10 single points on the same structures for 1099 steps of smaller fragments without spin. Its barriers differed from our DFT code's by a mean 0.004 eV (0.6% of their mean size), and by at most 0.03."], "outcome": "The top is a saddle that was converged on DFT's forces, with a negative curvature along its mode. DFT relaxations from its two sides gave the structures before and after it. Those could stop at 0.05 eV/Å, so either may be a shelf and no true minimum.", "top_above_the_reactants_eV": {"rev-vdW-DF2": 0.64, "r²SCAN+rVV10": 0.71, "optB88-vdW": 0.69, "RPBE": 0.84, "range": "0.20 eV, 28% of their mean size (0.07 eV without RPBE)"}, "reaction_energy_eV": {"rev-vdW-DF2": -0.45, "r²SCAN+rVV10": -0.54, "optB88-vdW": -0.47, "RPBE": -0.21, "range": "0.33 eV, 79% of their mean size (0.09 eV without RPBE)", "signs": "agree"}, "rates": {"about": "By transition-state theory, at kT/h over the highest in free energy of the top and the two sides, with no tunnelling, diffusion or count of equivalent paths. Where two fragments meet, a constant is per site, and is to be multiplied by both coverages. The adsorbate's atoms vibrate harmonically on a rigid slab, with imaginary modes and those under 50 cm⁻¹ raised to that, which understates the entropy of what is loosely bound.", "°C": [200, 300, 400], "forward": {"rev-vdW-DF2_zero_point_change_to_the_top_eV": -0.14, "rev-vdW-DF2_prefactor_over_the_top_at_300_°C_per_s": "4.0e+11", "log10_rate_constant_per_s": {"rev-vdW-DF2": [6.3, 7.2, 7.9], "r²SCAN+rVV10": [5.6, 6.7, 7.4], "optB88-vdW": [5.8, 6.8, 7.6], "RPBE": [4.2, 5.5, 6.4], "range": [2.1, 1.7, 1.5], "range_without_RPBE": [0.7, 0.5, 0.5]}}, "backward": {"rev-vdW-DF2_zero_point_change_to_the_top_eV": -0.05, "rev-vdW-DF2_prefactor_over_the_top_at_300_°C_per_s": "5.3e+12", "log10_rate_constant_per_s": {"rev-vdW-DF2": [1.6, 3.5, 4.9], "r²SCAN+rVV10": [0.0, 2.2, 3.8], "optB88-vdW": [0.9, 3.0, 4.5], "RPBE": [2.0, 3.9, 5.2], "range": [2.0, 1.7, 1.4], "range_without_RPBE": [1.6, 1.3, 1.1]}}}, "in_rev-vdW-DF2": {"apart": {"CH2OH*": "C to 1 Si", "HCHO*": "C to 1 Rh and 1 Si; O to 1 Si", "H*": "H to 1 Si"}, "along_the_path": {"before": {"eV_against_the_top_on_the_structures_mesh": -0.6, "parting_O4–H5_Å": 0.98, "bonded": "C to 1 Si"}, "top": {"eV_against_the_top_on_the_structures_mesh": 0.0, "parting_O4–H5_Å": 1.28, "bonded": "C to 1 Si; O to 1 Si; H to 1 Rh"}, "after": {"eV_against_the_top_on_the_structures_mesh": -0.88, "parting_O4–H5_Å": 2.87, "bonded": "C to 1 Si; O to 1 Si; H to 2 Rh"}}, "at_the_top": {"bonds_to_the_slab_Å": {"C1–Si(s)": [1.99], "O4–Si(s)": [1.9], "H5–Rh(s)": [1.86]}, "own_bonds_Å": {"C1–H2": 1.1, "C1–H3": 1.1, "C1–O4": 1.48}, "bader_charge_e": -0.95, "bader_charges_e": {"C1": -0.18, "H2": 0.04, "H3": 0.04, "O4": -1.13, "H5": 0.27}, "work_function_eV": {"clean": 4.84, "with_it": 4.74}, "d_band_centre_of_the_bonded_atoms_when_clean_eV": -2.06, "largest_move_of_a_slab_atom_Å": 0.31, "wavenumbers_cm-1": "1089i 150 236 304 400 520 700 808 1055 1140 1171 1200 1397 2963 3031", "structure_Å": "C1 0.00 0.00 1.96; H2 -1.02 0.24 2.29; H3 0.72 0.21 2.76; O4 0.08 -1.46 1.72; H5 1.01 -1.47 0.83; Si(s) 0.46 0.89 0.24; Si(s) -0.78 -2.16 0.18; Rh(s) 1.14 -1.13 -0.98"}}, "run_times": ["a search for a fragment's poses with the learned potential PET-MAD (101 atoms): 244 s on 16 vCPUs (AMD EPYC).", "a search for a step's saddles with the learned potential PET-MAD (101 atoms): 1,426 s on 16 vCPUs (AMD EPYC).", "rev-vdW-DF2 search for a saddle and its ends in our DFT code, with the learned potential PET-MAD choosing the steps, 2 runs (101 atoms): 514 to 735 s each on 16 vCPUs (AMD EPYC).", "rev-vdW-DF2 relaxation of a slab in our DFT code (96 atoms): 34 s on 16 vCPUs (AMD EPYC).", "rev-vdW-DF2 single point on a slab in our DFT code, with a search for lower electronic states, 3 runs (96 to 101 atoms): 20 to 229 s each on 16 vCPUs (AMD EPYC).", "r²SCAN+rVV10 single point on a slab in our DFT code, with a search for lower electronic states, 2 runs (96 to 101 atoms): 98 to 135 s each on 16 vCPUs (AMD EPYC).", "optB88-vdW single point on a slab in our DFT code, with a search for lower electronic states, 2 runs (96 to 101 atoms): 34 to 57 s each on 16 vCPUs (AMD EPYC).", "RPBE single point on a slab in our DFT code, with a search for lower electronic states, 2 runs (96 to 101 atoms): 19 to 27 s each on 16 vCPUs (AMD EPYC).", "searches for saddles and their ends with a learned potential, and not DFT (101 atoms): 24 s on one shared H100.", "rev-vdW-DF2 force constants of an adsorbate by finite differences in our DFT code (101 atoms): 521 s on 16 vCPUs (AMD EPYC)."]}